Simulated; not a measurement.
{"formula": "RbClO3", "space_group": "R3m", "property": "relaxed structure and ground state", "method": {"name": "r²SCAN+D3", "program": "dft", "in_general": "The crystal is relaxed with density functional theory in a plane-wave PAW code, using r²SCAN+D3, with spin. That is r²SCAN, a meta-GGA functional, with the D3(BJ) correction for dispersion forces. DFT starts from a learned potential's guess (PET-MAD or PET-OMat) where that lies near the starting structure, and from the starting structure too where the guess goes far. A few collinear magnetic orders are tried wherever a moment survives, and the relaxation keeps the starting symmetry unless such an order lowers it. All this is at 0 K, for perfectly ordered crystals, without zero-point energy, spin–orbit coupling or a Hubbard U. D3 adds an attraction between pairs of atoms, whose strength goes by their elements and their numbers of neighbours. It is used with Becke–Johnson damping and without its three-body term. D4 has one, but its pair terms differ too, since they depend on charges and have other fitted numbers. In the binding between layers, chains or molecules, that difference outweighed the triples in about half of 38 crystals that we compared. For some elements the pairs' strength can change abruptly with the number of neighbours, which put steps of up to 75 meV per atom in the energies of their measured crystals as we scaled the cells. Such steps turned up with Cr, Mn, Fe, Co, Ni, Ge, Mo, Tc, Ru, Pd, In, Sn, W, Re, Tl and Pb, though seldom with some of them."}, "values": {"volume_Å3_per_atom": 16.83, "density_g_per_cm3": 3.33, "formation_energy_eV_per_atom": -0.863, "band_gap_eV": 5.61, "least_direct_gap_eV": 5.61, "magnetic_order": "none"}, "structure": {"cell": {"a": 6.041, "c": 7.986}, "sites": [["Rb", "3a", 0, 0, 0], ["Cl", "3a", 0, 0, 0.4653], ["O", "9b", 0.1321, 0.8679, 0.3937]], "relaxed_in": "r²SCAN+D3", "starting_structure": "a measured one from the Crystallography Open Database", "before_relaxation": {"space_group": "R3m", "cell": {"a": 6.092, "c": 8.173}, "sites": [["Rb", "3a", 0, 0, 0], ["Cl", "3a", 0, 0, 0.4668], ["O", "9b", 0.1296, 0.8704, 0.3981]]}}, "measured": ["Measured at an unlisted temperature: a = 6.092 Å and c = 8.173 Å (Brunton, Materials Research Bulletin 8, 791, 1973; COD 1524107). The relaxed volume is 3.9% smaller. In the measured cell, the relaxed fractional coordinates put every atom within 0.03 Å of its measured place."], "notes_on_the_results": {"notes": ["Relaxed RbClO₃: space group R3m, 5 atoms in the primitive cell, 16.83 Å³ per atom, 3.33 g/cm³", "Neighbours: Rb has 12 O (3 at 3.03, 6 at 3.08 and 3 at 3.43 Å) [distorted RbO₁₂ cuboctahedron]. Cl has 3 O at 1.50 Å. O has 1 Cl at 1.50 Å and 4 Rb (1 at 3.03, 2 at 3.08 and 1 at 3.43 Å). The shortest Rb–Cl distance is 3.64 Å.", "Formation energy: −0.863 eV per atom, from bcc Rb (space group Im-3m), Cl₂ molecules and O₂ molecules.", "Magnetism: no moments survive from a start with parallel spins.", "Band gap (r²SCAN+D3): 5.61 eV, direct, at the zone-boundary point k = (0, 0, 1.5). Here k is in the reciprocal axes of the conventional cell."]}, "run_times": {"this_calculation": ["r²SCAN+D3 single point, 2 runs (5 atoms): 5 s (108 k-points, spin-polarised) and 7 s (500 k-points) on 4 vCPUs (Intel Xeon).", "r²SCAN+D3 relaxation (5 atoms, 108 k-points, 7 steps): 7 s on 4 vCPUs (Intel Xeon).", "r²SCAN+D3 single point with band energies, 2 runs (5 atoms, 108 k-points): 4 s (bands at 3 k-points) and 8 s (bands at 101 k-points) on 4 vCPUs (Intel Xeon).", "s-dftd3, D3 dispersion energies at several volumes (5 atoms): 1 s on 4 vCPUs (Intel Xeon).", "Together these used 2.1 vCPU-minutes."]}}